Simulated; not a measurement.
{"formula": "La2OI3", "space_group": "C2/m", "property": "electric field gradients and quadrupole couplings", "method": {"name": "r²SCAN+rVV10", "program": "dft", "known_error": "In our tests on 74 crystals, 83 quadrupole couplings of various elements lay typically 10% from the measured ones, and within 25% four times in five, though small ones can be far off."}, "notes": ["The gradients are for atoms at rest. Vzz is the tensor's principal value of largest size. A coupling is the size of eQVzz/h, for the isotope's tabulated quadrupole moment Q (Stone, IAEA, INDC(NDS)-0833, 2021). A site's number counts its element's sites in the structure's order.", "Spin–orbit coupling is left out, which can move the gradients at and beside I. In our tests it moved some heavy elements' by next to nothing, and Bi's in Bi₂Se₃ by over half."], "caution": "The crystal's structure or ground state is in some doubt; see the notes after the results.", "values": {"sites": {"La1": {"Vzz_1e21_V_per_m2": -6.77, "asymmetry": 0.53, "isotope": "139La", "quadrupole_coupling_size_MHz": 33.7, "highest_NQR_line_MHz": 7.02}, "La2": {"Vzz_1e21_V_per_m2": -12.3, "asymmetry": 0.73, "isotope": "139La", "quadrupole_coupling_size_MHz": 61.4, "highest_NQR_line_MHz": 12.4}, "O": {"Vzz_1e21_V_per_m2": -0.79, "asymmetry": 0.1, "isotope": "17O", "quadrupole_coupling_size_MHz": 0.491, "highest_NQR_line_MHz": 0.147}, "I1": {"Vzz_1e21_V_per_m2": 8.62, "asymmetry": 0.69, "Vzz_axis": "at 49° to its shortest bond (to La)", "isotope": "127I", "quadrupole_coupling_size_MHz": 143, "highest_NQR_line_MHz": 39.9}, "I2": {"Vzz_1e21_V_per_m2": 10.6, "asymmetry": 0.71, "Vzz_axis": "along a", "isotope": "127I", "quadrupole_coupling_size_MHz": 177, "highest_NQR_line_MHz": 49.0}, "I3": {"Vzz_1e21_V_per_m2": 10.1, "asymmetry": 0.38, "Vzz_axis": "at 35° to its shortest bond (to La)", "isotope": "127I", "quadrupole_coupling_size_MHz": 168, "highest_NQR_line_MHz": 49.0}}}, "structure": {"cell": {"a": 18.62, "b": 4.247, "c": 11.925, "beta": 121.02}, "sites": [["La", "4i", 0.0745, 0, 0.4556], ["La", "4i", 0.3728, 0, 0.2267], ["O", "4i", 0.0764, 0, 0.6617], ["I", "4i", 0.1618, 0, 0.0128], ["I", "4i", 0.2718, 0, 0.3815], ["I", "4i", 0.452, 0, 0.7732]], "relaxed_in": "r²SCAN+rVV10", "starting_structure": "a calculated one from the Alexandria database"}, "ground_state": {"method": "r²SCAN+rVV10", "program": "dft", "energy_above_hull_meV_per_atom": 61, "magnetic_order": "none"}, "notes_on_the_results": {"notes": ["By Löwdin's projections, I1's p orbital along the axis of Vzz holds 1.73 electrons, and the two across it 1.81 each on average; I2's p orbital along the axis of Vzz holds 1.71 electrons, and the two across it 1.78 each on average; I3's p orbital along the axis of Vzz holds 1.71 electrons, and the two across it 1.77 each on average. These counts move charge from anions to cations, so they compare only between sites with like neighbours, and to about 0.03 electron. In our tests an imbalance of under 0.2 electron followed the gradient poorly.", "The remaining notes are on the crystal's structure and ground state.", "At its size, the gap in r²SCAN+rVV10 is typically 20 to 40% too narrow, by our tests, and can be under half the real one."]}, "run_times": {"this_property": ["r²SCAN+rVV10 single point with electric field gradients (12 atoms, 108 k-points): 19 s on 16 vCPUs (Intel Xeon).", "r²SCAN+rVV10 single point (12 atoms, 108 k-points): 21 s on 16 vCPUs (Intel Xeon).", "Together these used 11 vCPU-minutes."]}}